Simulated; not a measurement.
{"formula": "NbCoSb", "space_group": "F-43m", "property": "phonon-limited electrical resistivity", "method": {"name": "An attempt at harmonic phonons and their coupling to the electrons by linear response in r²SCAN, without spin–orbit coupling, and then at the Boltzmann equation, whose result our own script scales to the converged plasma energy", "program": "dft", "known_error": "In our tests it gave 0.35 to 1.6 times the measured resistivities of 37 compounds, and typically 0.85 times."}, "notes": ["The remaining notes are on the crystal's structure and ground state.", "r²SCAN puts the magnetic metals Cr, Fe and Co too low in energy beside many of their compounds, so one that has been made can seem unstable, most of all where that element is among its competing phases.", "r²SCAN can give a metal moments that are too large, or that the real one lacks, and can choose the wrong order."], "caution": "Some of these results are doubtful; see the notes after them.", "structure": {"cell": {"a": 5.947}, "sites": [["Nb", "4a", 0, 0, 0], ["Co", "4c", 0.25, 0.25, 0.25], ["Sb", "4b", 0.5, 0.5, 0.5]], "relaxed_in": "r²SCAN", "starting_structure": "a calculated one from the Materials Project"}, "values": {"resistivity_300K_microohm_cm": null}, "ground_state": {"method": "r²SCAN", "program": "dft", "energy_above_hull_meV_per_atom": 159, "magnetic_order": "ferromagnetic"}, "notes_on_the_results": {"notes": ["No value is given. The ground state has moments, which a run in PBEsol didn't keep, and this calculation is of the crystal without them.", "Its electrons' mean free path would be only a few atomic spacings, where the Boltzmann equation fails. The run's numbers follow all the same. They may be far off.", "The DFT code relaxed the crystal again in r²SCAN, where its volume is 0.4% smaller. Linear response gave its harmonic phonons and their coupling to the electrons, on a mesh that stands for a supercell 13 Å wide. The electrons' smearing of 0.4 eV, with which the phonons were calculated, can hide a weak charge-density wave. For the sums over the Fermi surface, the phonons and their coupling were interpolated onto a much denser mesh.", "By the Boltzmann equation, phonons give a perfect crystal 155 μΩ cm at 300 K.", "Carriers, in r²SCAN: a plasma energy of 3.90 eV, 1.19 states per eV per atom at the Fermi level, and a root mean square speed of 0.29 × 10⁶ m/s.", "Scattering: λ = 1.83, and λ_tr = 1.99 with each collision counted by how much it turns the current. Half of λ_tr comes from phonons under 9.1 meV. The lifetime, by Drude's formula, is 2.07 fs.", "In μΩ cm, the resistivity is 1207 λ_tr over the square of the plasma energy in eV, times 0.98 for how fully 300 K excites the phonons, and times 1.00 for the rest: the current favours the states that scatter least, and the bands change within kT of the Fermi level. With only the temperature and the phonons' excitation changed, as in Ziman's formula, it rises by 0.346% per K at 300 K, and falls to 31.7 μΩ cm at 77 K, where that formula errs high. Half of the resistivity at 77 K comes from phonons under 7.9 meV.", "The mean free path, weighted by the current, is 0.678 nm. That is so short that a real crystal's resistivity would begin to saturate, below this value. A square wire 8 nm wide along an edge of the cubic cell would have 164 μΩ cm, if its walls scatter every electron diffusely. Wires in other directions may differ: in our two tests on cubic metals, they gave up to 7% more in NiAl, and about twice as much in ReO₃.", "By Drude's formula, the resistivity is scaled from the plasma energy on the Fermi surface's mesh to the converged one. The mean free path isn't scaled, and its change with the mesh isn't given. With an eighth of the points on the mesh for the Fermi surface, the resistivity comes out within 1%, and the wire's differs by 1%. The full mesh's density of states is within 3% of the converged one. The phonons' own mesh wasn't refined. The phonons were calculated directly at none of the wavevectors that would double the primitive cell, so an instability there could be missed.", "Its λ is over 1.3, and one so large is often overstated. In our test, three compounds with one got about two to four times the λ that measurements give. The resistivity rises with λ. Spin fluctuations are left out, and if they are strong here they would add to the resistivity."]}, "run_times": {"this_property": ["r²SCAN single point (3 atoms, 6×6×6 k-mesh): 6 s on 4 vCPUs (AMD EPYC).", "r²SCAN relaxation, 2 runs (3 atoms): 10 s (9×9×9 k-mesh, 4 steps) and 15 s (16×16×16 k-mesh, 2 steps) on 4 vCPUs (AMD EPYC).", "r²SCAN DFPT electron–phonon coupling with its ground state, Boltzmann resistivity and Eliashberg equations (3 atoms, 9×9×9 k-mesh, 3×3×3 q-mesh, 24×24×24 fine k- and q-mesh): 4.2 min on 16 vCPUs (AMD EPYC).", "Together these used 69 vCPU-minutes."]}}